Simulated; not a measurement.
{"formula": "C14H10IN", "space_group": "Cc", "property": "Bader charges", "method": {"name": "r²SCAN+rVV10, with Bader's analysis of the density", "program": "our DFT code", "known_error": "In our tests on over 100 crystals, our DFT code's and VASP's mean charges of an element differed by 0.01 e in the median, and by about 0.3 e at most, in perchlorates, where our DFT code's match a calculation with all the electrons."}, "notes": ["Sites are numbered by element in the order of the structure's list, and are given only where an element's atoms differ by 0.05 e or more.", "A Bader charge is not an oxidation state: in a salt it's usually smaller, and in an alloy it also counts how the atoms share the space.", "Our own script averages the atoms' charges, and gives any maximum of the density on a bond between two like atoms of a non-metal or metalloid to those atoms.", "The values leave out spin–orbit coupling.", "The remaining notes are on the crystal's structure and ground state.", "In a crystal of molecules, the gap in r²SCAN+rVV10 was typically 35 to 45% narrower than by G₀W₀ in our tests."], "values": {"mean_charges_e": {"C": 0.04, "H": 0.06, "N": -1.34, "I": 0.21}, "charges_of_unlike_sites_e": {"C1": -0.04, "C2": -0.03, "C3": 0.35, "C4": -0.03, "C5": -0.05, "C6": 0.12, "C7": 0.0, "C8": -0.02, "C9": -0.04, "C10": -0.03, "C11": -0.04, "C12": -0.02, "C13": -0.04, "C14": 0.35}, "mean_basin_volumes_Å3": {"C": 11.1, "H": 6.7, "N": 10.8, "I": 45.0}}, "structure": {"cell": {"a": 6.982, "b": 20.277, "c": 8.184, "beta": 100.35}, "sites": [["C", "4a", 0, 0.0315, 0], ["C", "4a", 0.024, 0.1441, 0.6544], ["C", "4a", 0.0181, 0.1678, 0.4938], ["C", "4a", 0.0859, 0.0634, 0.1466], ["C", "4a", 0.1903, 0.419, 0.5254], ["C", "4a", 0.2697, 0.1009, 0.3815], ["C", "4a", 0.2766, 0.0624, 0.2449], ["C", "4a", 0.2713, 0.386, 0.67], ["C", "4a", 0.3031, 0.4598, 0.4415], ["C", "4a", 0.3716, 0.2314, 0.0637], ["C", "4a", 0.3784, 0.2545, 0.2245], ["C", "4a", 0.4422, 0.2701, 0.9475], ["C", "4a", 0.4549, 0.3165, 0.27], ["C", "4a", 0.4692, 0.3955, 0.7292], ["H", "4a", 0.0363, 0.413, 0.4763], ["H", "4a", 0.078, 0.0948, 0.6868], ["H", "4a", 0.0874, 0.0006, 0.9343], ["H", "4a", 0.1837, 0.3547, 0.7347], ["H", "4a", 0.2357, 0.4848, 0.3286], ["H", "4a", 0.3115, 0.1831, 0.0286], ["H", "4a", 0.3227, 0.2245, 0.3148], ["H", "4a", 0.4029, 0.0363, 0.22], ["H", "4a", 0.4379, 0.2527, 0.8216], ["H", "4a", 0.4573, 0.3348, 0.3947], ["N", "4a", 0.0851, 0.1275, 0.3736], ["I", "4a", 0.4984, 0.1209, 0.5728]], "relaxed_in": "r²SCAN+rVV10", "starting_structure": "a measured one from the Crystallography Open Database"}, "ground_state": {"method": "r²SCAN+rVV10", "program": "our DFT code", "energy_above_hull_meV_per_atom": 243, "magnetic_order": "none"}, "notes_on_the_results": {"notes": ["The basins leave out 2% of the cell, where the density is under 0.001 electrons per bohr³."]}, "run_times": {"this_property": ["Our DFT code, r²SCAN+rVV10 single point with Bader charges (52 atoms, 80 k-points): 42 s on 16 vCPUs (AMD EPYC)."]}}